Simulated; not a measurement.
{"formula": "YTiFe4", "space_group": "F-43m", "property": "magnetocrystalline anisotropy and orbital moments", "method": {"name": "r²SCAN with spin–orbit coupling, by second variation with a local stand-in for r²SCAN's exchange–correlation kernel in the spins' response", "program": "dft", "known_error": "We haven't tested its orbital moments against measurements."}, "notes": ["Orbital moments are means over a site's atoms, within atomic spheres, in second variation, and positive where parallel to the atom's spin.", "The finest k-mesh has 432 points, with 61 empty bands and a smearing of 0.1 eV.", "The remaining notes are on the crystal's structure and ground state.", "r²SCAN puts the magnetic metals Cr, Fe and Co too low in energy beside many of their compounds, so one that has been made can seem unstable, most of all where that element is among its competing phases.", "r²SCAN can give a metal moments that are too large, or that the real one lacks, and can choose the wrong order."], "structure": {"cell": {"a": 7.125}, "sites": [["Y", "4a", 0, 0, 0], ["Ti", "4c", 0.25, 0.25, 0.25], ["Fe", "16e", 0.6248, 0.6248, 0.6248]], "relaxed_in": "r²SCAN", "starting_structure": "a calculated one from the Alexandria database"}, "values": {"anisotropy_constant_MJ_per_m3": null, "spin_magnetisation_T": 0.89, "orbital_moments_μB": {"spins along a": {"Y": -0.003, "Ti": -0.022, "Fe": 0.036}}}, "ground_state": {"method": "r²SCAN", "program": "dft", "energy_above_hull_meV_per_atom": 37, "magnetic_order": "ferrimagnetic"}, "notes_on_the_results": {"notes": ["In the calculated order, spins are parallel out to 2.52 Å, and opposed in all of the Fe–Ti pairs at 2.95 Å. The real crystal's pattern can be another.", "Spin–orbit coupling is added to the collinear state by second variation. In r²SCAN the spin moments within atomic spheres are Y −0.43, Ti −1.61, Fe 2.62 μB.", "The crystal and its order are cubic, so to second order in the coupling no direction is favoured. The fourth-order constant that is left isn't calculated. In a metal it is usually some hundredths of a MJ/m³, but can be much more where an atom has a large orbital moment."]}, "run_times": {"this_property": ["r²SCAN single point with force-theorem magnetic anisotropy (6 atoms, 432 k-points, spin-polarised): 38 s on 4 vCPUs (AMD EPYC)."]}}